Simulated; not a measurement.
{"formula": "Co2AlB2", "space_group": "P4/mbm", "property": "Bader charges", "method": {"name": "r²SCAN, with Bader's analysis of the density", "program": "our DFT code", "known_error": "In our tests on over 100 crystals, our DFT code's and VASP's mean charges of an element differed by 0.01 e in the median, and by about 0.3 e at most, in perchlorates, where our DFT code's match a calculation with all the electrons."}, "notes": ["Sites are numbered by element in the order of the structure's list, and are given only where an element's atoms differ by 0.05 e or more.", "A range is over the atoms of one site, which the magnetic order or its distortion makes unlike.", "A Bader charge is not an oxidation state: in a salt it's usually smaller, and in an alloy it also counts how the atoms share the space.", "Our own script averages the atoms' charges, and gives any maximum of the density on a bond between two like atoms of a non-metal or metalloid to those atoms.", "Electrons between the atoms, as in an electride, count as an atom's unless the density has a maximum there.", "The remaining notes are on the crystal's structure and ground state.", "r²SCAN puts the magnetic metals Cr, Fe and Co too low in energy beside many of their compounds, so one that has been made can seem unstable, most of all where that element is among its competing phases.", "r²SCAN can give a metal moments that are too large, or that the real one lacks, and can choose the wrong order."], "caution": "The crystal's structure or ground state is in some doubt; see the notes after the results.", "values": {"mean_charges_e": {"Co": -0.37, "Al": 2.18, "B": -0.71}, "charges_of_unlike_sites_e": {"Co": {"from": -0.4, "to": -0.35}}, "mean_basin_volumes_Å3": {"Co": 10.9, "Al": 4.3, "B": 8.5}}, "structure": {"cell": {"a": 5.719, "c": 2.63}, "sites": [["Co", "4g", 0.178, 0.678, 0], ["Al", "2b", 0, 0, 0.5], ["B", "4h", 0.3892, 0.8892, 0.5]], "relaxed_in": "r²SCAN", "starting_structure": "a calculated one from the Alexandria database"}, "ground_state": {"method": "r²SCAN", "program": "our DFT code", "energy_above_hull_meV_per_atom": 89, "magnetic_order": "antiferromagnetic", "kind_of_order_is_decided_in_this_method": false}, "notes_on_the_results": {"notes": ["The remaining notes are on the crystal's structure and ground state.", "Another structure of this formula, one built by analogy with a form of Fe₂AlB₂, in space group Cmmm, lies 21 meV per atom below the crystal.", "The magnetic order is undecided, since the lowest states are too close to rank with confidence.", "In its magnetic order, a distortion strains the crystal by up to 0.2% and shifts atoms by up to 0.02 Å, which is averaged out in the structure that is given."]}, "run_times": {"this_property": ["Our DFT code, r²SCAN single point with Bader charges (20 atoms, 468 k-points, spin-polarised): 34 s on 16 vCPUs (AMD EPYC)."]}}